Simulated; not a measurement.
{"formula": "Zr(Se2O5)(SeO4)", "space_group": "Cc", "property": "orbital make-up of the electronic states", "method": {"name": "r²SCAN, with Löwdin's projections of the states", "program": "our DFT code", "known_error": "In our tests on 61 crystals, our DFT code and VASP agreed within 0.05 eV on a centre and 1 point on a share nine times in ten, but another choice of orbitals often changes a share by 10 to 60% of itself, and typically moves a centre by 0.1 eV, or by 0.3 for an early metal's d and 0.7 for a metal's p."}, "notes": ["Our DFT code projects the states on free atoms' orbitals, made orthogonal by Löwdin's method, and our own script averages over energy, so counts and shares are approximate.", "A shell's centre is the mean energy of the middle 80% of its filled states, over all its element's atoms, and its marks are the means around their 10% and 90% points. Its count includes its share of the bonds, so a formally empty shell has one too.", "What a shell has below the lowest energy that is counted, as in the 2s bands of N, O and F, is left out, so its count can be short.", "Energies are from the valence-band top, and states are counted down to −12 eV. A shell may have gaps between its marks, so its centre is a mean and needn't be a level. Weight in a distant band can pull a mark far out, and the centre too.", "The shares of the highest filled and the lowest empty state are means over any states that are degenerate with them. Those within 0.3 eV can differ, since a flatter band nearby can outweigh that state.", "The rest of the states lies in shells that aren't named, such as most elements' outer s, or in no orbital, as between the atoms. Most metals' empty p shells aren't projected on, so their neighbours' counts and shares take in part of that weight.", "These states are calculated without spin–orbit coupling, which would split Se 4p.", "The remaining notes are on the crystal's structure and ground state.", "The gap in r²SCAN is typically 20 to 30% too narrow, by our tests."], "structure": {"cell": {"a": 14.005, "b": 7.192, "c": 9.847, "beta": 123.63}, "sites": [["Zr", "4a", 0, 0.1947, 0], ["Se", "4a", 0.066, 0.3986, 0.7338], ["Se", "4a", 0.2775, 0.0354, 0.7988], ["Se", "4a", 0.325, 0.4135, 0.6572], ["O", "4a", 0.0509, 0.3717, 0.1999], ["O", "4a", 0.0808, 0.3605, 0.913], ["O", "4a", 0.1483, 0.0429, 0.1435], ["O", "4a", 0.1897, 0.3477, 0.7655], ["O", "4a", 0.3239, 0.1631, 0.6848], ["O", "4a", 0.359, 0.1488, 0.323], ["O", "4a", 0.379, 0.3971, 0.5442], ["O", "4a", 0.4563, 0.2101, 0.0881], ["O", "4a", 0.4438, 0.4769, 0.8362]], "relaxed_in": "r²SCAN", "starting_structure": "a calculated one from the Alexandria database"}, "values": {"filled_shells": {"Zr 4d": {"electrons_per_atom": 1.7, "centre_eV": -3.88, "lower_mark_eV": -7.7, "upper_mark_eV": -1.5}, "Se 4p": {"electrons_per_atom": 1.8, "centre_eV": -5.14, "lower_mark_eV": -6.9, "upper_mark_eV": -1.8}, "O 2p": {"electrons_per_atom": 4.8, "centre_eV": -2.61, "lower_mark_eV": -6.4, "upper_mark_eV": -0.6}}, "shares_within_0.3_eV_of_the_valence_band_top_percent": {"O 2p": 85, "Se 4p": 6, "Zr 4d": 1, "the rest": 8}, "shares_within_0.3_eV_of_the_conduction_band_bottom_percent": {"Se 4p": 36, "Zr 4d": 31, "O 2p": 19, "the rest": 14}, "shares_of_the_highest_filled_state_percent": {"O 2p": 85, "Se 4p": 6, "Zr 4d": 1, "the rest": 8}, "shares_of_the_lowest_empty_state_percent": {"Se 4p": 35, "Zr 4d": 30, "O 2p": 19, "the rest": 16}}, "ground_state": {"method": "r²SCAN", "program": "our DFT code", "energy_above_hull_meV_per_atom": 39, "magnetic_order": "none"}, "run_times": {"this_property": ["Our DFT code, r²SCAN single point with density of states (26 atoms, 4×4×4 k-mesh, 9×9×9 k-mesh for the density of states): 2.4 min on 16 vCPUs (AMD EPYC)."]}}